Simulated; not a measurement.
{"formula": "La2MgO4", "space_group": "Cmce", "property": "surface energy and band edges", "of": {"face": "(1 1 1)", "termination": "O, with La at 0.42 Å, La at 0.50 Å, O at 0.95 Å and O at 1.37 Å beneath it as cut"}, "method": {"name": "r²SCAN on a slab, with HSE06 for the band edges that are marked so", "program": "dft", "known_error": "In our tests on ten faces, ionisation energies were on average 0.4 eV off in HSE06 and 0.8 in r²SCAN, and up to 1.1 and 1.7 too low (MgO), and seven faces' affinities 0.3 and 0.4 eV off on average, and up to 0.9 and 1.2; the surface energy is untested."}, "notes": ["The band edges are the crystal's own, and leave out the face's states in the gap.", "The cut parts a slightly buckled plane of atoms, and a face that ends in the whole plane can have very different values.", "The cut breaks 31.2 La–O (2.48 to 3.21 Å) and 3.9 Mg–O (1.97 Å) bonds per nm², for the two new faces together.", "The slab is bare and stoichiometric. A learned potential (PET-OMat) chose its cut and starting positions, from which r²SCAN relaxed it, with its middle held. A reconstruction may have been missed.", "The remaining notes are on the crystal's structure and ground state.", "The gap in r²SCAN is typically 20 to 30% too narrow, by our tests."], "caution": "Some of these results are doubtful; see the notes after them.", "structure": {"cell": {"a": 5.51, "b": 12.469, "c": 5.601}, "sites": [["La", "8f", 0, 0.1375, 0.4891], ["Mg", "4a", 0, 0, 0], ["O", "8e", 0.25, 0.4861, 0.25], ["O", "8f", 0, 0.1776, 0.0559]], "relaxed_in": "r²SCAN", "starting_structure": "a calculated one from the Alexandria database", "slab": {"atoms": 70, "thickness_A": 18.7, "surface_cell": {"a": 6.82, "b": 7.86, "gamma": 106.5}}}, "values": {"surface_energy_J_per_m2": 1.2, "ionisation_energy_eV": 4.32, "electron_affinity_eV": 0.69, "ionisation_energy_hse06_eV": 4.97, "electron_affinity_hse06_eV": 0.3, "gap_at_face_eV": 3.04, "empty_surface_states_below_conduction_bottom_eV": 0.59, "tensile_surface_stress_averaged_over_directions_N_per_m": -0.6, "outer_atoms_move_out_from_slab_middle_A": {"O": 0.13}}, "ground_state": {"method": "r²SCAN", "program": "dft", "energy_above_hull_meV_per_atom": 35, "magnetic_order": "none"}, "notes_on_the_results": {"notes": ["The lowest of the face's empty states lies only 1.28 eV under the vacuum level, and so may reach well outside the face.", "The surface stress isn't converged with thickness: a thinner slab gives -0.9 N/m.", "Another cut of this face gives 1.02 J/m², as the mean of its two sides."]}, "run_times": {"this_property": ["The learned potential PET-OMat, first guess at the structure, which DFT may not use (14 atoms): 10 s on 4 vCPUs (Intel Xeon).", "The learned potential PET-OMat, screening and relaxations of candidate slabs, 4 runs (at most 128 atoms): from 92 s (1 face) to 12 min (13 faces) on 16 vCPUs (AMD EPYC), summing to 18 min.", "r²SCAN relaxation in a fixed cell, 8 runs (9 k-points, cell with vacuum): from 12 s (28 atoms, 6 steps) to 97 s (70 atoms, 6 steps) on 16 vCPUs, summing to 5.9 min.", "r²SCAN single point, 8 runs (cell with vacuum): from 7 s (28 atoms, 16 k-points) to 51 s (70 atoms, 9 k-points) on 16 vCPUs, summing to 3.0 min.", "r²SCAN single point, 8 runs: from 7 s (14 atoms, 60 k-points) to 34 s (28 atoms, 9 k-points, cell with vacuum) on 4 vCPUs, summing to 2.6 min.", "r²SCAN single point with band energies, 4 runs (cell with vacuum): from 29 s (42 atoms, 12 k-points, bands at 29 k-points) to 45 s (70 atoms, 9 k-points, bands at 20 k-points) on 16 vCPUs (AMD EPYC), summing to 2.5 min.", "r²SCAN single point with band energies (14 atoms, 36 k-points, bands at 1 k-point): 6 s on 4 vCPUs (AMD EPYC).", "HSE06 single point (14 atoms, 36 k-points): 13 s on 16 vCPUs (AMD EPYC).", "HSE06 single point, 4 runs (cell with vacuum): from 25 s (28 atoms, 9 k-points) to 56 s (28 atoms, 6 k-points) on 16 vCPUs, summing to 2.7 min.", "Together these used 8.7 vCPU-hours.", "These runs were for 4 cuts of its faces together."]}}